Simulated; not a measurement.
{"film": "amorphous In–Ga oxide (In:Ga = 1:5)", "defect": "one H in an oxygen vacancy", "method": "Plane-wave PAW DFT in VASP 6.6.1, with the potentials In_d, Ga_d_GW, Zn, O and H, at 450 eV, in a periodic amorphous cell of about 72 metal atoms, made self-consistent at the one k-point (¼, ¼, ¼). Each run begins with a rough one in PBEsol, which in a charged cell gives a BRMIX warning, as it starts from neutral atoms. Every run is a single point at a structure that r²SCAN relaxed in our DFT code, in a cell that a learned potential had quenched. A defect's structure is a minimum from a search about one site. It needn't be the lowest there, nor its charge the stable one. The cell has one defect for about 100 O, and a uniform background cancels any charge. Its O are matched to the perfect film's by the least movement, which also names any vacant site, and a distance from the defect is from the nearest of that site and its H. r²SCAN and LAK are meta-GGAs, and HSE06 is a screened hybrid. A shift is a core electron's binding energy, as XPS sees it, less its element's mean in the perfect cell. An initial-state shift has no hole, and is that of the depth of r²SCAN's 1s level, for the metals too. A shift with the hole comes from the cost in total energy of taking an electron from one atom's O 1s, In 3d, Ga 2p or Zn 2p shell and out of the cell, while the valence electrons relax, without spin, and the atoms and the other core electrons are held. That cost less the 1s level's depth is set against its mean over eight O, or two atoms of that metal, drawn at random from the perfect cell, and the difference is added to the initial-state shift. A defect's cell is aligned with the perfect one on the levels of the half of the atoms that lie furthest from the defect. The atoms described are any hydroxyl's O, the nearest metal to any H on metal and, where electrons are trapped, the nearby metal or pair of metals whose spheres gain most s electrons in r²SCAN. Beside an H, those must also match the metals that hold the electrons in our DFT code. If that leaves no O or no metal, the most changed one is added, which is that within 4 Å whose 1s level the defect moves most, up or down. In, Ga and Zn count as bonded to O within 2.65, 2.35 and 2.5 Å, and to H within 2.45, 2.2 and 2.25, and H to O within 1.3.", "film's_making": "The film is modelled by 8 cubic, periodic and stoichiometric cells of 180 atoms, with no surface and no hydrogen of their own. A learned potential cooled each from a melt, at 10 K/ps from 1,900 to 700 K, at no pressure. r²SCAN relaxed the cells to zero pressure, though a cube keeps a shear stress of about 1 GPa, and aged them: it put a vacancy (neutral, and +2) or a proton at each O, or a hydride beside each metal atom, relaxed, undid that and relaxed again, and kept any form that was over 0.04 eV lower with no O–O or metal–metal bond. A wider search can still find lower ones. A sputtered or ALD film isn't made so, and its structure may differ.", "known_errors": "An initial-state shift can have the wrong sign beside a defect: in our first 450 or so defects, r²SCAN's hole added 0.4 to 1.0 eV at a hydroxyl, and took 0.3 to 1.0 eV from a metal with trapped electrons, 0.2 ± 0.1 from a hydride's metal and 0.1 ± 0.2 from an O beside a vacancy. Beside a charged defect that was alone, with no free carriers, the shifts would be roughly 0.2 eV higher for each positive charge and lower for each negative one, which can be 100% of them, and that isn't added. The few drawn atoms leave the zero of the shifts with a hole unsure by about 0.04 eV, or 8% of a shift of 0.5 eV. In five defects' cells, a cutoff of 600 eV or four k-points moved r²SCAN's shifts by at most 0.01 eV, or 2% of their mean size. Between gases, such shifts were within about 5% of those of PySCF with all electrons, though each metal had only two or three gases. No larger cell was tried, and no second code has repeated a film.", "lab_check": "Against hydroxyls' measured O 1s shifts in eight crystalline hydroxides and oxyhydroxides, r²SCAN's were 14% (0.16 eV) off on average, mostly too small, which passes our bar of 25%. LAK's and HSE06's were 12% off. In amorphous InGaZnO₄, ZnGa₂O₄ and ZnAl₂O₄, seven separations of O 1s from a metal's line, less the same in that metal's own oxide, were 92% (0.23 eV) off in r²SCAN, which misses that bar, though the sources themselves scatter by 0.1 to 0.3 eV. The shifts of metal–metal bonds in GaSe and InSe had the right sign and were 33% too small, but are too few for a test. No shift at a vacancy or a hydride was checked.", "series": "XPS shifts: single H atoms in oxygen vacancies in amorphous In–Ga oxide (In:Ga = 1:5)", "cell": {"name": "cell 7, site 80", "atoms_with_no_defect": "In12 Ga60 O108", "side_Å": 12.94, "film's_density_g/cm³": 5.5}, "charge": "−1", "hydrogen_is": "H on metal", "metals_about_the_vacant_site_in_the_perfect_film": "Ga3", "atoms_within_4_Å_of_the_defect_or_described_below,_by_their_numbers_in_this_cell,_xyz_in_Å": "the vacant site: 0.13 0.37 -0.17; H 179: 0.00 0.00 0.00; Ga 17: 1.54 -0.46 0.85; Ga 69: -1.68 -0.10 0.75; Ga 23: 0.09 2.33 -1.25; O 135: 0.82 0.50 2.31; O 124: 2.37 -0.97 -0.81; O 136: -0.49 2.94 0.39; O 131: -2.39 -1.31 -0.50; O 155: -1.15 1.56 -2.36; O 119: 1.83 2.04 -1.67; O 78: 2.00 2.47 0.82; O 105: 0.11 -0.87 -2.92; O 171: 1.72 -2.19 1.50; O 150: -2.73 1.51 0.62; Ga 24: 1.86 -0.99 -2.55; Ga 45: 0.58 2.70 2.08; In 3: -1.17 0.21 3.30; O 132: 3.46 0.11 1.27; Ga 21: -0.52 0.59 -3.90; Ga 61: -2.24 -2.59 -1.84; Ga 41: -2.36 3.34 0.35", "about_this_form": ["A wider search in r²SCAN has since found a lower form at this site and charge.", "Its H is bonded as at charge +1, and metals nearby trap the two further electrons. Except in Ga-rich films with no In, such forms nearly always lie over their site's form at +1 in HSE06, even with the Fermi level at the conduction edge."], "atoms": [{"line": "O 1s of atom 155", "is": "the most changed O within 4 Å", "neighbours_(and_how_many_O_each_metal_has)": "Ga at 1.84 Å (4 O), Ga at 1.92 Å (5 O), Ga at 2.01 Å (6 O)", "from_the_defect_Å": 2.8, "in_the_perfect_film": "Ga at 1.94 Å (4 O), Ga at 2.02 Å (5 O), Ga at 2.05 Å (5 O), Ga at 2.15 Å (6 O)", "moved_from_there_Å": 0.28, "initial-state_shift_in_r²SCAN_eV": -0.39, "of_which_the_change_from_the_perfect_film_eV": -0.66, "shift_with_the_hole_eV": {"r²SCAN": -0.4, "LAK": -0.41, "HSE06": -0.41}}, {"line": "Ga 2p of atom 17", "is": "the nearest metal to an H on metal", "neighbours": "O at 1.86, 1.89, 1.92 and 2.04 Å; H at 1.82 Å; nearest metal Ga at 3.05 Å", "from_the_defect_Å": 1.82, "in_the_perfect_film": "O at 1.86, 1.89, 1.98, 1.99 and 2.00 Å; nearest metal Ga at 3.17 Å", "moved_from_there_Å": 0.09, "initial-state_shift_in_r²SCAN_eV": -0.1, "of_which_the_change_from_the_perfect_film_eV": 0.28, "shift_with_the_hole_eV": {"r²SCAN": -0.36, "LAK": -0.37, "HSE06": -0.37}}, {"line": "Ga 2p of atom 69", "is": "a metal with a share of the trapped electrons", "neighbours": "O at 1.88 and 1.92 Å; H at 1.84 Å; nearest metal In at 2.62 Å", "from_the_defect_Å": 1.84, "in_the_perfect_film": "O at 1.81, 1.85, 1.87 and 1.94 Å; nearest metal Ga at 2.70 Å", "moved_from_there_Å": 1.41, "s_electrons_gained_in_r²SCAN": 0.17, "initial-state_shift_in_r²SCAN_eV": -0.01, "of_which_the_change_from_the_perfect_film_eV": -0.09, "shift_with_the_hole_eV": {"r²SCAN": -0.62, "LAK": -0.68, "HSE06": -0.64}}, {"line": "In 3d of atom 3", "is": "a metal with a share of the trapped electrons", "neighbours": "O at 2.11, 2.19, 2.24 and 2.30 Å; nearest metal Ga at 2.62 Å", "from_the_defect_Å": 3.51, "in_the_perfect_film": "O at 2.01, 2.07, 2.08 and 2.14 Å; nearest metal Ga at 2.91 Å", "moved_from_there_Å": 0.5, "s_electrons_gained_in_r²SCAN": 0.07, "initial-state_shift_in_r²SCAN_eV": -0.33, "of_which_the_change_from_the_perfect_film_eV": -0.54, "shift_with_the_hole_eV": {"r²SCAN": -0.79, "LAK": -0.82, "HSE06": -0.86}}], "other_atoms_within_4_Å": {"columns": "the atom (and its neighbours), its distance from the defect in Å, its initial-state shift in r²SCAN, and the change in that from the perfect film, in eV", "rows": ["Ga 23 (4 O, was 5 O) 2.24 -0.09 0.05", "O 135 (InGa3, was InGa2) 2.50 -0.70 -0.11", "O 124 (Ga3) 2.68 0.06 0.25", "O 136 (Ga3) 2.70 -0.10 0.19", "O 131 (InGa2) 2.77 -0.08 -0.36", "O 119 (Ga3) 2.82 0.01 0.23", "O 78 (Ga3) 2.98 -0.86 -0.11", "O 105 (Ga3) 3.02 -0.25 -0.12", "O 171 (InGa2) 3.16 -0.76 0.09", "O 150 (Ga3) 3.17 -0.39 -0.27", "Ga 24 (4 O) 3.25 -0.12 0.00", "Ga 45 (6 O, was 5 O) 3.27 -0.29 -0.22", "O 132 (Ga4, was Ga3) 3.64 -0.09 0.12", "Ga 21 (5 O) 3.79 -0.35 -0.28", "Ga 61 (4 O) 3.89 -0.27 -0.02", "Ga 41 (5 O) 3.90 -0.26 0.03"]}, "initial-state_shifts_in_r²SCAN_of_the_cell's_107_O": {"mean_change_from_the_perfect_film_of_the_11_within_4_Å_eV": -0.07, "greatest_eV": {"here": 1.12, "at_the_same_sites_in_the_perfect_film": 1.1}, "number_over_+0.8_eV": {"here": 5, "at_the_same_sites_in_the_perfect_film": 4}}, "rough_addition_to_the_shifts_beside_the_defect_if_it_were_alone,_with_no_background_or_free_carriers,_as_a_point_charge_in_the_film's_calculated_static_permittivity_eV": -0.22, "mean_seconds_for_one_hole_on_16_vCPUs,_with_the_last_two_starting_from_r²SCAN's_orbitals": {"the start in PBEsol": 272, "r²SCAN": 439, "LAK": 539, "HSE06": 3099}, "run_times": ["r²SCAN ground state, with core levels and field gradients, in VASP, 2 runs (180 atoms): 568 to 657 s each on 16 vCPUs (AMD EPYC, Intel Xeon).", "single points with a core hole in r²SCAN, then LAK, then HSE06, in VASP, 4 runs (180 atoms): 3,487 to 5,928 s each on 16 vCPUs (AMD EPYC).", "LAK ground state, with core levels and field gradients, in VASP (180 atoms): 958 s on 16 vCPUs (AMD EPYC).", "HSE06 ground state, with core levels and field gradients, in VASP (180 atoms): 3,314 s on 16 vCPUs (AMD EPYC)."]}